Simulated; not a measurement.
{"formula": "Sb2Te3", "space_group": "R-3m", "property": "an insulator's quasiparticle gap, as photoemission measures it", "method": {"name": "G₀W₀, starting from the crystal as relaxed in r²SCAN+rVV10", "program": "dft", "settings": {"start": "PBE"}, "as_run": ["G₀W₀ from PBE, by the DFT code, on the structure that r²SCAN+rVV10 relaxed in the DFT code, with the screening's full dependence on frequency and without spin–orbit coupling or phonons."], "by_quantity": ["band gap, least direct gap: G₀W₀ from PBE"], "in_general": "One step of many-body perturbation theory corrects a starting functional's band edges for screened exchange and correlation. Excitons, phonons and spin–orbit coupling, which usually lower absorption edges, are left out. Started from r²SCAN it averaged 0.1 eV above 24 simple solids' measured gaps, and started from HSE06 0.3, scattering by 0.2. From r²SCAN, shallow filled d levels left gaps too narrow, by 1.4 eV in CuCl and 0.5 in ZnO, probably partly because our basis is incomplete. The DFT code calculates the quasiparticle levels. Our own scripts extrapolate them in plane waves and k-points, interpolate the corrections onto the crystal's denser bands, and for heavy atoms may estimate spin–orbit coupling from its effect in r²SCAN.", "caveats": ["One step of GW depends on its start. From PBE it usually leaves gaps too narrow, most with shallow filled d levels, or where it more than doubles PBE's gap."]}, "notes": ["G₀W₀ from PBE, by the DFT code, on the structure that r²SCAN+rVV10 relaxed in the DFT code, with the screening's full dependence on frequency and without spin–orbit coupling or phonons."], "caution": "Some of these results are doubtful; see the notes after them.", "values": {"band_gap_by_G₀W₀_from_PBE_in_eV": 0.39, "least_direct_gap_by_G₀W₀_from_PBE_in_eV": 0.39, "excess_of_the_least_direct_gap_over_the_band_gap_by_G₀W₀_from_PBE_in_eV": 0}, "structure": {"cell": {"a": 4.284, "c": 31}, "sites": [["Sb", "6c", 0, 0, 0.3971], ["Te", "3a", 0, 0, 0], ["Te", "6c", 0, 0, 0.2148]], "relaxed_in": "r²SCAN+rVV10", "starting_structure": "a measured one from the Crystallography Open Database"}, "notes_on_the_results": {"notes": ["Band gap by G₀W₀: 0.39 eV, direct, at Γ.", "In PBE, G₀W₀'s two edge states lie 0.15 eV apart. With bare exact exchange in place of PBE's exchange and correlation they would lie 3.3 eV apart, so screening takes back 2.9 eV. The quasiparticles' weights Z are 0.72 at the top and 0.74 at the bottom.", "Convergence: 100 k-points, with the screening and the empty bands cut off at 100 eV, give an unconverged 0.29 eV. Extrapolating the mesh, from 50 and 100 points, changes that by +0.01 eV. Extrapolating the basis, by runs with harder PAW files and cutoffs of up to 260 eV on a coarser mesh, and by a remainder that is fitted to higher cutoffs in small cells, changes it by +0.08 eV. The numerical error is about ±0.06 eV, mostly from the basis.", "So narrow a gap in PBE screens too strongly, and one step of GW from it is unreliable. Spin–orbit coupling on Sb and Te can narrow the gap by tenths of an eV or more where their p or d states form a band edge, above all a degenerate one. It leaves r²SCAN with a least direct gap of 0.11 eV, too narrow to rule out an inversion of the bands, so its effect isn't estimated."], "on_the_method": {"caveats": ["So narrow a gap in PBE screens too strongly, and one step of GW from it is unreliable. Spin–orbit coupling on Sb and Te can narrow the gap by tenths of an eV or more where their p or d states form a band edge, above all a degenerate one. It leaves r²SCAN with a least direct gap of 0.11 eV, too narrow to rule out an inversion of the bands, so its effect isn't estimated.", "The numerical error is about ±0.06 eV, mostly from the basis."], "uncertainty_of_the_calculation": {"band gap": "0.06 eV"}}}, "run_times": {"this_calculation": ["G₀W₀@PBE quasiparticle energies with their ground state, 5 runs (5 atoms): from 10 s (4 k-points, 412 bands, 100 eV screening cutoff) to 3.1 min (50 k-points, 412 bands, 100 eV screening cutoff) on 4 vCPUs (AMD EPYC), summing to 7.2 min.", "G₀W₀@PBE quasiparticle energies with their ground state (5 atoms, 100 k-points, 412 bands, 100 eV screening cutoff): 3.4 min on 16 vCPUs (AMD EPYC).", "r²SCAN+rVV10 single point with band energies (5 atoms, 169 k-points, bands at 16 k-points): 8 s on 4 vCPUs (Intel Xeon).", "r²SCAN single point, 2 runs (5 atoms): 2 s (64 k-points) and 6 s (338 k-points) on 4 vCPUs (Intel Xeon).", "r²SCAN single point with band energies, 6 runs (5 atoms): from 4 s (169 k-points, bands at 2 k-points) to 12 s (169 k-points, bands at 88 k-points) on 4 vCPUs (Intel Xeon), summing to 39 s.", "r²SCAN+SOC single point with band energies (5 atoms, 100 k-points, with a search for the band edges over many further k-points): 53 s on 16 vCPUs (Intel Xeon).", "r²SCAN+SOC single point with band energies (5 atoms, 100 k-points, bands at 9 k-points): 23 s on 4 vCPUs (Intel Xeon).", "Together these used 1.7 vCPU-hours."]}}